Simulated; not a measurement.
{"formula": "TlPd2Se3", "space_group": "P-3m1", "property": "infrared spectrum", "method": {"name": "r²SCAN, from the harmonic vibrations at Γ and the Born charges", "program": "dft", "known_error": "In our tests of r²SCAN on 200 measured infrared and Raman lines of 41 crystals, half of the frequencies were within 1.6% and nine in ten within 7%, soft ones worst, but no intensity was compared with a measurement."}, "notes": ["By symmetry, the optical modes are 3A1g + 4Eg, seen in Raman spectra alone; 5A2u + 7Eu, seen in infrared spectra alone; and 2A1u + A2g, seen in neither.", "Only a few kinds of bond are examined in naming a mode's motion, so it may also stretch others.", "The lines are at their harmonic, transverse frequencies. Stability away from Γ wasn't calculated. Intensities are areas, averaged over directions and for a mole of the formula as it's written. A relative one has the largest as 100, and is null where symmetry forbids the line. Brackets give the direction of the field that is absorbed. Only the main shares of the kinetic energy are given.", "The values leave out spin–orbit coupling."], "caution": "Some of these results are doubtful; see the notes after them.", "values": {"infrared_active_lines": 12, "strongest_line_cm-1": null}, "structure": {"cell": {"a": 7.414, "c": 5.957}, "sites": [["Tl", "2d", "1/3", "2/3", 0.3551], ["Pd", "1a", 0, 0, 0], ["Pd", "3e", 0.5, 0, 0], ["Se", "6i", 0.1694, 0.8306, 0.7853]], "relaxed_in": "r²SCAN", "starting_structure": "a calculated one from the Materials Project"}, "ground_state": {"method": "r²SCAN", "program": "dft", "energy_above_hull_meV_per_atom": 0, "magnetic_order": "none"}, "notes_on_the_results": {"notes": ["In r²SCAN the gap is only 0.22 eV, under the 0.3 eV that we ask of an infrared spectrum. So the spectrum's numbers are only as calculated, and none but the number of lines counts as a value.", "The Born charges, as means over directions and each element's atoms, are 2.35 for Tl, 0.85 for Pd and −1.35 for Se. A line's dipole needn't follow from the mean Born charges, since their principal values run from 1.99 to 3.07 for Tl, from −2.01 to 4.21 for Pd and from −2.05 to −0.65 for Se.", "The remaining notes are on the crystal's structure and ground state.", "Without spin–orbit coupling, a narrow gap in r²SCAN of a compound of Sb, Te, Hg or Tl can be too wide as well as too narrow."]}, "run_times": {"this_property": ["r²SCAN DFPT Γ-point phonons, permittivity and Born charges with their ground state (12 atoms, 175 k-points, 704-point k-mesh for the density and further k-points of its own for the field's response): 2.5 min on 16 vCPUs (AMD EPYC)."]}}